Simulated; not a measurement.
{"formula": "EuCoOS", "space_group": "P6_3mc", "property": "orbital make-up of the electronic states", "method": {"name": "r²SCAN, with Löwdin's projections of the states", "program": "our DFT code", "known_error": "In our tests on 61 crystals, our DFT code and VASP agreed within 0.05 eV on a centre and 1 point on a share nine times in ten, but another choice of orbitals often changes a share by 10 to 60% of itself, and typically moves a centre by 0.1 eV, or by 0.3 for an early metal's d and 0.7 for a metal's p."}, "notes": ["Our DFT code projects the states on free atoms' orbitals, made orthogonal by Löwdin's method, and our own script averages over energy, so counts and shares are approximate.", "A shell's centre is the mean energy of the middle 80% of its filled states, over all its element's atoms, and its marks are the means around their 10% and 90% points. Its count includes its share of the bonds, so a formally empty shell has one too.", "What a shell has below the lowest energy that is counted, as in the 2s bands of N, O and F, is left out, so its count can be short.", "Energies are from the Fermi level, and states are counted down to −12 eV. A shell may have gaps between its marks, so its centre is a mean and needn't be a level. Weight in a distant band can pull a mark far out, and the centre too.", "Densities of states are of both spins, and are converged to about 5%, except beside narrow peaks and in dips. Those at the Fermi level are averaged over about 0.1 eV, so beside a steep edge they take in its tail.", "The rest of the states lies in shells that aren't named, such as most elements' outer s, or in no orbital, as between the atoms. Most metals' empty p shells aren't projected on, so their neighbours' counts and shares take in part of that weight.", "The d shell of Eu is wide enough to take in part of the neighbours' states, so its weight in the filled states and at the Fermi level can be too high.", "These states are calculated without spin–orbit coupling, which would split Eu 4f.", "The remaining notes are on the crystal's structure and ground state.", "r²SCAN can make the volume of a compound of divalent Eu 5% too small.", "r²SCAN can give a metal moments that are too large, or that the real one lacks, and can choose the wrong order."], "caution": "Some of these results are doubtful; see the notes after them.", "structure": {"cell": {"a": 3.851, "c": 10.724}, "sites": [["Eu", "2b", "1/3", "2/3", 0], ["Co", "2a", 0, 0, 0.2405], ["O", "2a", 0, 0, 0.0652], ["S", "2b", "1/3", "2/3", 0.3079]], "relaxed_in": "r²SCAN", "starting_structure": "a calculated one from the Open Quantum Materials Database"}, "values": {"filled_shells": {"Eu 5d": {"electrons_per_atom": 1.2, "centre_eV": -4.45, "lower_mark_eV": -6.1, "upper_mark_eV": -1.3}, "Eu 4f": {"electrons_per_atom": 6.7, "centre_eV": -0.38, "lower_mark_eV": -0.6, "upper_mark_eV": -0.2}, "Co 3d": {"electrons_per_atom": 7.5, "centre_eV": -2.94, "lower_mark_eV": -5.5, "upper_mark_eV": -1.2}, "O 2p": {"electrons_per_atom": 4.9, "centre_eV": -4.72, "lower_mark_eV": -6.0, "upper_mark_eV": -2.6}, "S 3p": {"electrons_per_atom": 4.8, "centre_eV": -4.53, "lower_mark_eV": -6.1, "upper_mark_eV": -1.9}}, "states_at_the_fermi_level_per_eV_per_atom": 0.37, "mean_states_per_eV_per_atom_in_ranges_from_the_fermi_level": {"−1.5 to 0 eV": 1.57, "−0.3 to 0 eV": 1.8, "0 to 0.3 eV": 0.21, "0 to 1.5 eV": 0.45}, "shares_at_the_fermi_level_percent": {"Eu 4f": 84, "Co 3d": 9, "Eu 5d": 2, "O 2p": 2, "S 3p": 1, "the rest": 2}, "states_at_the_fermi_level_per_eV_per_atom_of_its_element": {"Eu 5d": 0.036, "Eu 4f": 1.23, "Co 3d": 0.13, "O 2p": 0.029, "S 3p": 0.017}}, "ground_state": {"method": "r²SCAN", "program": "our DFT code", "energy_above_hull_meV_per_atom": 0, "magnetic_order": "ferrimagnetic"}, "notes_on_the_results": {"notes": ["Averaged over about 0.1 eV, the curve that gives the ranges' means has 0.600 at its own Fermi level, so the figures at the Fermi level depend much on how the states are smeared and sampled.", "Within 1.5 eV of the Fermi level the density of states, per eV and atom and averaged over about 0.1 eV, is highest (4.64) at −0.40 eV. It stays above half of that from −0.58 to −0.23 eV. Within 1.5 eV of the Fermi level it is lowest (0.010) at −0.80 eV.", "The remaining notes are on the crystal's structure and ground state.", "r²SCAN puts europium's filled 4f states too high, which often closes a gap, and then makes its magnetic order unreliable. In that functional the crystal's electrons nearly fill whole bands, so the real one may well be a semiconductor."]}, "run_times": {"this_property": ["Our DFT code, r²SCAN single point with density of states (8 atoms, 484 k-points, 2,400-point k-mesh for the density of states, spin-polarised): 94 s on 16 vCPUs (Intel Xeon)."]}}